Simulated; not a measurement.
{"formula": "K2MoO3(SeO3)", "space_group": "P2_1/c", "property": "band gap", "method": {"name": "HSE06, without phonons or spin–orbit coupling, but for the values that name the coupling", "program": "dft"}, "notes": ["HSE06's band edges were sought on its k-mesh, at points where the ground state's bands lie at or near their edges, and where its own levels pointed to a narrower gap. So a place that symmetry doesn't fix is usually taken from those bands, and is only rough.", "Coordinates of k are in the reciprocal axes of the conventional cell."], "structure": {"cell": {"a": 6.097, "b": 15.323, "c": 7.588, "beta": 112.36}, "sites": [["K", "4e", 0.1088, 0.0553, 0.3135], ["K", "4e", 0.3535, 0.699, 0.1092], ["Mo", "4e", 0.4639, 0.0627, 0.8151], ["Se", "4e", 0.1013, 0.1731, 0.8814], ["O", "4e", 0.0529, 0.2291, 0.281], ["O", "4e", 0.1044, 0.1048, 0.6982], ["O", "4e", 0.2883, 0.5192, 0.4924], ["O", "4e", 0.3716, 0.5226, 0.151], ["O", "4e", 0.4073, 0.1632, 0.9946], ["O", "4e", 0.4118, 0.6369, 0.7933]], "relaxed_in": "r²SCAN", "starting_structure": "a measured one from the Crystallography Open Database"}, "values": {"band_gap_eV": 4.78, "gap_type": "indirect", "valence_top_at": "zone-boundary point k = (0.5, 0, 0)", "conduction_bottom_at": "near k = (0.5, 0, −0.42)", "least_direct_gap_eV": 4.81, "least_direct_gap_at": "zone-boundary point k = (0.5, 0, 0)", "band_gap_with_spin_orbit_eV": 4.77}, "ground_state": {"method": "r²SCAN", "program": "dft", "energy_above_hull_meV_per_atom": 0, "band_gap_eV": 3.8, "magnetic_order": "none"}, "notes_on_the_results": {"notes": ["The gap with spin–orbit coupling is HSE06's, less the 0.01 eV that the coupling takes from the gap in r²SCAN on this structure."], "on_the_method": {"known_error": "In our tests on 35 oxides of early transition metals to which it gave over 4 eV, HSE06's gap was always wider than the measured one, mostly an edge of absorption, by 1.0 eV on average."}}, "run_times": {"this_property": ["HSE06 single point with band energies (40 atoms, 10 k-points, bands at 7 k-points): 32 s on 32 vCPUs (AMD EPYC).", "r²SCAN+SOC single point with band energies (40 atoms, 18 k-points, with a search for the band edges over many further k-points): 46 s on 16 vCPUs (AMD EPYC).", "Together these used 29 vCPU-minutes.", "Of these, the runs added for a study of the band edges with spin–orbit coupling (methods run: r²SCAN+SOC) used 12 vCPU-minutes.", "A calculation may also rest on runs that weren't added for it."]}}